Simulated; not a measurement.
{"series": "Ions by the loss of CH3CO from esters, in the gas", "what_changes": "the molecule", "about": "These values are gathered from the members' own records, and the series may have further members that aren't given here. A pair of members is compared in the methods that have both. The methods disagree on it if two put it in opposite orders, each by more than any stated margin, and it's otherwise too close to tell if one is within that margin. Signs are counted likewise. A percentage is null where the mean size is within the margin. Agreement between methods doesn't show that they're right.", "quantities": [{"quantity": "the threshold at 0 K of dissociative attachment, with the electron on what is lost, in eV", "methods_and_checks": ["A threshold is the least energy that an electron has to bring for the parts at rest, with no barrier or resonance calculated, and a negative one means that the step gives out energy. Single points in PySCF, in a triple-zeta basis with diffuse functions (quadruple zeta for CCSD(T)), on ωB97X-D3(BJ) structures, with a shared spin–orbit shift and, unless the value is vertical, zero-point energy. A member may never have been made. Each ion has the lowest form that any start reached. Other isomers weren't searched for, and may lie lower. Thresholds of attachment aren't checked against measurements."], "members": [{"member": "e⁻ + AcOEt → OEt + CH3CO⁻", "note": "OEt keeps 1 imaginary mode, of up to 64i cm⁻¹, which pushing the atoms that way didn't remove.", "ωB97M-V": 3.78, "PBE0-D3(BJ)": 3.81, "r²SCAN-D4": 3.71, "B2GP-PLYP-D3(BJ)": 3.86, "CCSD(T)": 3.82}, {"member": "e⁻ + AcOnBu → CH3CH2CH2CH2O + CH3CO⁻", "ωB97M-V": 3.8, "PBE0-D3(BJ)": 3.83, "r²SCAN-D4": 3.72, "B2GP-PLYP-D3(BJ)": 3.88, "CCSD(T)": 3.84}, {"member": "e⁻ + AcOtBu → OtBu + CH3CO⁻", "ωB97M-V": 3.8, "PBE0-D3(BJ)": 3.82, "r²SCAN-D4": 3.72, "B2GP-PLYP-D3(BJ)": 3.87, "CCSD(T)": 3.81}, {"member": "e⁻ + PGMEA → CH3OCH2CH(O)CH3 + CH3CO⁻", "ωB97M-V": 3.84, "PBE0-D3(BJ)": 3.87, "r²SCAN-D4": 3.77, "B2GP-PLYP-D3(BJ)": 3.93, "CCSD(T)": 3.88}], "agreement": {"margin": 0.05, "all methods": {"on_each_member's_sign": {"agree": 4, "disagree": 0}, "on_each_pair's_order": {"agree": 1, "disagree": 0, "too_close_to_tell": 5}}, "PBE0-D3(BJ) against ωB97M-V": {"on_each_member's_sign": {"agree": 4, "disagree": 0}, "on_each_pair's_order": {"agree": 1, "disagree": 0, "too_close_to_tell": 5}, "mean_difference": 0.0275, "mean_absolute_difference_as_percent_of_the_mean_size": 0.7, "mean_absolute_difference_in_changes_between_members_as_percent_of_their_mean_size": null}, "r²SCAN-D4 against ωB97M-V": {"on_each_member's_sign": {"agree": 4, "disagree": 0}, "on_each_pair's_order": {"agree": 1, "disagree": 0, "too_close_to_tell": 5}, "mean_difference": -0.075, "mean_absolute_difference_as_percent_of_the_mean_size": 2.0, "mean_absolute_difference_in_changes_between_members_as_percent_of_their_mean_size": null}, "B2GP-PLYP-D3(BJ) against ωB97M-V": {"on_each_member's_sign": {"agree": 4, "disagree": 0}, "on_each_pair's_order": {"agree": 1, "disagree": 0, "too_close_to_tell": 5}, "mean_difference": 0.08, "mean_absolute_difference_as_percent_of_the_mean_size": 2.1, "mean_absolute_difference_in_changes_between_members_as_percent_of_their_mean_size": null}, "CCSD(T) against ωB97M-V": {"on_each_member's_sign": {"agree": 4, "disagree": 0}, "on_each_pair's_order": {"agree": 1, "disagree": 0, "too_close_to_tell": 5}, "mean_difference": 0.0325, "mean_absolute_difference_as_percent_of_the_mean_size": 0.9, "mean_absolute_difference_in_changes_between_members_as_percent_of_their_mean_size": null}}}, {"quantity": "the threshold at 0 K of dissociative ionisation, in eV", "methods_and_checks": ["A threshold is the least energy that an electron has to bring for the parts at rest, with no barrier or resonance calculated, and a negative one means that the step gives out energy. Single points in PySCF, in a triple-zeta basis with diffuse functions (quadruple zeta for CCSD(T)), on ωB97X-D3(BJ) structures, with a shared spin–orbit shift and, unless the value is vertical, zero-point energy. A member may never have been made. Each ion has the lowest form that any start reached. Other isomers weren't searched for, and may lie lower. The check that follows covers only the members that are marked as within it. On 16 measured thresholds of dissociative ionisation (of halomethanes, three hydrides and three carbonyls), ωB97M-V is off by a mean of 0.25 eV (2.1%), which passes the limit of 3% that was set beforehand, as do its trends."], "members": [{"member": "e⁻ + AcOEt → OEt⁺ (rearranged) + CH3CO + 2 e⁻", "note": "OEt⁺ has 1 stretched or broken C–H bond (1.89 Å) and 1 new O–H contact at a bonding distance (0.98 Å). So this value isn't comparable with an intact ion's.", "ωB97M-V": 10.45, "PBE0-D3(BJ)": 10.47, "r²SCAN-D4": 10.42, "B2GP-PLYP-D3(BJ)": 10.44, "CCSD(T)": 10.56}, {"member": "e⁻ + AcOnBu → CH3CH2CH2CH2O⁺ (rearranged) + CH3CO + 2 e⁻", "note": "CH3CH2CH2CH2O⁺ has 1 stretched or broken C–H bond (1.88 Å) and 1 new O–H contact at a bonding distance (0.98 Å). So this value isn't comparable with an intact ion's.", "ωB97M-V": 10.23, "PBE0-D3(BJ)": 10.22, "r²SCAN-D4": 10.17, "B2GP-PLYP-D3(BJ)": 10.22, "CCSD(T)": 10.34}, {"member": "e⁻ + AcOtBu → OtBu⁺ (rearranged) + CH3CO + 2 e⁻", "note": "OtBu⁺ has 1 stretched or broken C–C bond (2.40 Å) and 1 new C–O contact at a bonding distance (1.47 Å). So this value isn't comparable with an intact ion's.", "ωB97M-V": 10.02, "PBE0-D3(BJ)": 9.99, "r²SCAN-D4": 9.92, "B2GP-PLYP-D3(BJ)": 9.98, "CCSD(T)": 10.17}, {"member": "e⁻ + PGMEA → CH3OCH2CH(O)CH3⁺ (rearranged) + CH3CO + 2 e⁻", "note": "CH3OCH2CH(O)CH3⁺ has 1 stretched or broken C–H bond (1.83 Å) and 1 new O–H contact at a bonding distance (1.00 Å). So this value isn't comparable with an intact ion's.", "ωB97M-V": 9.53, "PBE0-D3(BJ)": 9.49, "r²SCAN-D4": 9.44, "B2GP-PLYP-D3(BJ)": 9.52, "CCSD(T)": 9.67}], "agreement": {"margin": 0.05, "all methods": {"on_each_member's_sign": {"agree": 4, "disagree": 0}, "on_each_pair's_order": {"agree": 6, "disagree": 0}}, "PBE0-D3(BJ) against ωB97M-V": {"on_each_member's_sign": {"agree": 4, "disagree": 0}, "on_each_pair's_order": {"agree": 6, "disagree": 0}, "mean_difference": -0.015, "mean_absolute_difference_as_percent_of_the_mean_size": 0.2, "mean_absolute_difference_in_changes_between_members_as_percent_of_their_mean_size": 6.7}, "r²SCAN-D4 against ωB97M-V": {"on_each_member's_sign": {"agree": 4, "disagree": 0}, "on_each_pair's_order": {"agree": 6, "disagree": 0}, "mean_difference": -0.07, "mean_absolute_difference_as_percent_of_the_mean_size": 0.7, "mean_absolute_difference_in_changes_between_members_as_percent_of_their_mean_size": 8.1}, "B2GP-PLYP-D3(BJ) against ωB97M-V": {"on_each_member's_sign": {"agree": 4, "disagree": 0}, "on_each_pair's_order": {"agree": 6, "disagree": 0}, "mean_difference": -0.0175, "mean_absolute_difference_as_percent_of_the_mean_size": 0.2, "mean_absolute_difference_in_changes_between_members_as_percent_of_their_mean_size": 3.0}, "CCSD(T) against ωB97M-V": {"on_each_member's_sign": {"agree": 4, "disagree": 0}, "on_each_pair's_order": {"agree": 6, "disagree": 0}, "mean_difference": 0.128, "mean_absolute_difference_as_percent_of_the_mean_size": 1.3, "mean_absolute_difference_in_changes_between_members_as_percent_of_their_mean_size": 5.1}}}, {"quantity": "the threshold at 0 K of dissociative attachment, with the electron on what remains, in eV", "methods_and_checks": ["A threshold is the least energy that an electron has to bring for the parts at rest, with no barrier or resonance calculated, and a negative one means that the step gives out energy. Single points in PySCF, in a triple-zeta basis with diffuse functions (quadruple zeta for CCSD(T)), on ωB97X-D3(BJ) structures, with a shared spin–orbit shift and, unless the value is vertical, zero-point energy. A member may never have been made. Each ion has the lowest form that any start reached. Other isomers weren't searched for, and may lie lower. Thresholds of attachment aren't checked against measurements."], "members": [{"member": "e⁻ + AcOEt → OEt⁻ + CH3CO", "ωB97M-V": 2.62, "PBE0-D3(BJ)": 2.61, "r²SCAN-D4": 2.48, "B2GP-PLYP-D3(BJ)": 2.54, "CCSD(T)": 2.59}, {"member": "e⁻ + AcOnBu → CH3CH2CH2CH2O⁻ + CH3CO", "ωB97M-V": 2.54, "PBE0-D3(BJ)": 2.53, "r²SCAN-D4": 2.39, "B2GP-PLYP-D3(BJ)": 2.48, "CCSD(T)": 2.51}, {"member": "e⁻ + AcOtBu → OtBu⁻ + CH3CO", "ωB97M-V": 2.42, "PBE0-D3(BJ)": 2.42, "r²SCAN-D4": 2.28, "B2GP-PLYP-D3(BJ)": 2.34, "CCSD(T)": 2.36}, {"member": "e⁻ + PGMEA → CH3OCH2CH(O)CH3⁻ + CH3CO", "ωB97M-V": 2.31, "PBE0-D3(BJ)": 2.31, "r²SCAN-D4": 2.17, "B2GP-PLYP-D3(BJ)": 2.25, "CCSD(T)": 2.27}], "agreement": {"margin": 0.05, "all methods": {"on_each_member's_sign": {"agree": 4, "disagree": 0}, "on_each_pair's_order": {"agree": 6, "disagree": 0}}, "PBE0-D3(BJ) against ωB97M-V": {"on_each_member's_sign": {"agree": 4, "disagree": 0}, "on_each_pair's_order": {"agree": 6, "disagree": 0}, "mean_difference": -0.005, "mean_absolute_difference_as_percent_of_the_mean_size": 0.2, "mean_absolute_difference_in_changes_between_members_as_percent_of_their_mean_size": 3.8}, "r²SCAN-D4 against ωB97M-V": {"on_each_member's_sign": {"agree": 4, "disagree": 0}, "on_each_pair's_order": {"agree": 6, "disagree": 0}, "mean_difference": -0.143, "mean_absolute_difference_as_percent_of_the_mean_size": 5.8, "mean_absolute_difference_in_changes_between_members_as_percent_of_their_mean_size": 2.9}, "B2GP-PLYP-D3(BJ) against ωB97M-V": {"on_each_member's_sign": {"agree": 4, "disagree": 0}, "on_each_pair's_order": {"agree": 6, "disagree": 0}, "mean_difference": -0.07, "mean_absolute_difference_as_percent_of_the_mean_size": 2.8, "mean_absolute_difference_in_changes_between_members_as_percent_of_their_mean_size": 7.6}, "CCSD(T) against ωB97M-V": {"on_each_member's_sign": {"agree": 4, "disagree": 0}, "on_each_pair's_order": {"agree": 6, "disagree": 0}, "mean_difference": -0.04, "mean_absolute_difference_as_percent_of_the_mean_size": 1.6, "mean_absolute_difference_in_changes_between_members_as_percent_of_their_mean_size": 9.5}}}]}